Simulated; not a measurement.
{"material": "Mg in Cu", "family": "solutes and stacking faults in copper", "design": {"metal": "Cu", "solute": "Mg"}, "subject": "A solute's effect on the intrinsic stacking fault of an fcc metal", "method": "The DFT code: r²SCAN with PAW at 420 eV and Gaussian smearing of 0.2 eV, extrapolated to none. Periodic stacks of six close-packed layers of four atoms, with and without an intrinsic fault, have their atoms relaxed in a fixed cell, on a mesh of 15×15×5 k-points, or 17×17×6 in Cu. A solute's volume comes from the stress in a cube of 108 atoms, which the learned potential PET-OMat relaxes first. It has 6×6×6 k-points, or 3×3×3 where a solute off centre leaves too little symmetry, which moved three solutes' volumes by 0.3 to 0.8 Å³. Solutes from Ti to Co, Nb to Ru and Ta to Os are given a starting spin. If PET-OMat finds that a rattle lowers any stack with the solute, all four start from its rattled minima. Those stacks, and the ones with spin in Ag or Au, have 11×11×4 k-points, or 13×13×5 in Cu. Those with Fe or Co have 9×9×3, which moved their unrelaxed slopes by under 0.2 mJ/m². They are also relaxed from four random fillings of that atom's d shell, and the lowest state counts.", "check_against_measurements": {"summary": "Six pure metals' faults were compared with the medians of electron microscopy's values (among them Cockayne 1971, Stobbs 1971, Jenkins 1972, Carter 1977, Mills 1989 and Balk 2001), and the ratio between two of them was about 30% off. Five solutes' slopes were 1.6 mJ/m² off for each at.%, against 2.7 for predicting no change: Sn in Ag (Ruff 1967), and in Cu, where ours were all steeper, Al (Carter 1977 and others), Mn (Phil. Mag. A 56, 161, 1987), Zn (Howie 1961) and Ge (J. Phys. Soc. Japan 18 Suppl. II, 118, 1963), the last two being single alloys of 8 to 10 at.% that we set against other studies' pure Cu. A sixth, Mg in Al (Kritzinger 1967), whose measured change is within its own error, was missed by 36. Those slopes took the pure metal as the zero. After tests in thicker stacks the third layer replaced it, and the same five are then 0.95 mJ/m² off, which is no fresh test. Differences between solutes were tested only within Cu, while nothing checks a solute in Au or the added volume.", "properties": {"slope of the stacking-fault energy": {"bar": "missed, with an error of 1.6 mJ/m² on five solutes in Cu and Ag, which is just at the bar and beats the 2.7 of predicting no change, though counting an imprecise measurement in Al would make both about 15, and the slope's zero has since been changed", "least_change_taken_as_resolved": "2.4 mJ/m² per at.%"}}}, "limits": "All is at 0 K. The solute takes the place of a metal atom and lies at random, so it doesn't gather at the fault, and whether it would dissolve or precipitate isn't tested. Each solute has six images of itself two bond lengths away in its layer, with their spins parallel. The third layer is the slope's zero, which leaves out whatever the solute does from afar, as by swelling the lattice. For six solutes in Cu, five of them picked since their third layer lay far from the pure metal's value, stacks of twelve layers gave slopes within 1.0 mJ/m² of these with their own farthest layer as the zero, and within 2.6 with the pure metal as the zero. All four slopes that were checked in Cu were 0.4 to 1.2 mJ/m² too negative, so the sign of a slope smaller than that is unsure. Lower states are sought only in the stacks with Fe or Co, from four other starts, which may miss one. Any other cell with spin starts from one state.", "values": [{"property": "volume that one dissolved atom adds", "value": 5.379, "unit": "Å³"}, {"property": "stacking-fault energy of the pure metal", "value": 51.074, "unit": "mJ/m²"}, {"property": "slope of the stacking-fault energy", "value": -2.523, "unit": "mJ/m² per at.%"}], "report": "Cu is fcc here, with a = 3.577 Å and a bulk modulus of 163 GPa.\nIn the grain, Mg (in place of one Cu, 12 neighbours at 2.58 Å and the next at 3.57) changes the volume by +5.38 Å³, or +47% of one Cu atom's. The learned potential PET-OMat relaxed that cell, and r²SCAN's forces on it were too small to ask for a further step.\nAt 0 K, the intrinsic stacking fault of pure Cu costs 51.1 mJ/m². With Mg as a quarter of the first, second or third layer from the fault, it costs 24.7, 43.7 or 50.0. In so thin a stack the solute's images can shift all three alike, so the third is taken as the zero. A random solution has the first two's differences from it on both sides of the fault, so each at.% changes the fault's energy by -2.52 mJ/m².", "cells": [{"cell": "clean grain", "dft_version": "0.2.0", "k_mesh": [6, 6, 6], "energy_eV": -716173.368090774, "stress_GPa": [[-0.0239, 0.0, -0.0], [0.0, -0.0239, -0.0], [-0.0, -0.0, -0.0239]], "total_site_moment_bohr_magnetons": 0.0, "start_made_by": "the ideal lattice", "start_angstrom": {"symbols": ["Cu", "Cu", "Cu", "Cu", "Cu", "Cu", "Cu", "Cu", "Cu", "Cu", "Cu", "Cu", "Cu", "Cu", "Cu", "Cu", "Cu", "Cu", "Cu", "Cu", "Cu", "Cu", "Cu", "Cu", "Cu", "Cu", "Cu", "Cu", "Cu", "Cu", "Cu", "Cu", "Cu", "Cu", "Cu", "Cu", "Cu", "Cu", "Cu", "Cu", "Cu", "Cu", "Cu", "Cu", "Cu", "Cu", "Cu", "Cu", "Cu", "Cu", "Cu", "Cu", "Cu", "Cu", "Cu", "Cu", "Cu", "Cu", "Cu", "Cu", "Cu", "Cu", "Cu", "Cu", "Cu", "Cu", "Cu", "Cu", "Cu", "Cu", "Cu", "Cu", "Cu", "Cu", "Cu", "Cu", "Cu", "Cu", "Cu", "Cu", "Cu", "Cu", "Cu", "Cu", "Cu", "Cu", "Cu", "Cu", "Cu", "Cu", "Cu", "Cu", "Cu", "Cu", "Cu", "Cu", "Cu", "Cu", "Cu", "Cu", "Cu", "Cu", "Cu", "Cu", "Cu", "Cu", "Cu", "Cu"], "cell": [[10.7304, 0.0, 0.0], [0.0, 10.7304, 0.0], [0.0, 0.0, 10.7304]], "positions": [[0.0, 0.0, 0.0], [0.0, 1.7884, 1.7884], [1.7884, 0.0, 1.7884], [1.7884, 1.7884, 0.0], [0.0, 0.0, 3.5768], [0.0, 1.7884, 5.3652], [1.7884, 0.0, 5.3652], [1.7884, 1.7884, 3.5768], [0.0, 0.0, 7.1536], [0.0, 1.7884, 8.942], [1.7884, 0.0, 8.942], [1.7884, 1.7884, 7.1536], [0.0, 3.5768, 0.0], [0.0, 5.3652, 1.7884], [1.7884, 3.5768, 1.7884], [1.7884, 5.3652, 0.0], [0.0, 3.5768, 3.5768], [0.0, 5.3652, 5.3652], [1.7884, 3.5768, 5.3652], [1.7884, 5.3652, 3.5768], [0.0, 3.5768, 7.1536], [0.0, 5.3652, 8.942], [1.7884, 3.5768, 8.942], [1.7884, 5.3652, 7.1536], [0.0, 7.1536, 0.0], [0.0, 8.942, 1.7884], [1.7884, 7.1536, 1.7884], [1.7884, 8.942, 0.0], [0.0, 7.1536, 3.5768], [0.0, 8.942, 5.3652], [1.7884, 7.1536, 5.3652], [1.7884, 8.942, 3.5768], [0.0, 7.1536, 7.1536], [0.0, 8.942, 8.942], [1.7884, 7.1536, 8.942], [1.7884, 8.942, 7.1536], [3.5768, 0.0, 0.0], [3.5768, 1.7884, 1.7884], [5.3652, 0.0, 1.7884], [5.3652, 1.7884, 0.0], [3.5768, 0.0, 3.5768], [3.5768, 1.7884, 5.3652], [5.3652, 0.0, 5.3652], [5.3652, 1.7884, 3.5768], [3.5768, 0.0, 7.1536], [3.5768, 1.7884, 8.942], [5.3652, 0.0, 8.942], [5.3652, 1.7884, 7.1536], [3.5768, 3.5768, 0.0], [3.5768, 5.3652, 1.7884], [5.3652, 3.5768, 1.7884], [5.3652, 5.3652, 0.0], [3.5768, 3.5768, 3.5768], [3.5768, 5.3652, 5.3652], [5.3652, 3.5768, 5.3652], [5.3652, 5.3652, 3.5768], [3.5768, 3.5768, 7.1536], [3.5768, 5.3652, 8.942], [5.3652, 3.5768, 8.942], [5.3652, 5.3652, 7.1536], [3.5768, 7.1536, 0.0], [3.5768, 8.942, 1.7884], [5.3652, 7.1536, 1.7884], [5.3652, 8.942, 0.0], [3.5768, 7.1536, 3.5768], [3.5768, 8.942, 5.3652], [5.3652, 7.1536, 5.3652], [5.3652, 8.942, 3.5768], [3.5768, 7.1536, 7.1536], [3.5768, 8.942, 8.942], [5.3652, 7.1536, 8.942], [5.3652, 8.942, 7.1536], [7.1536, 0.0, 0.0], [7.1536, 1.7884, 1.7884], [8.942, 0.0, 1.7884], [8.942, 1.7884, 0.0], [7.1536, 0.0, 3.5768], [7.1536, 1.7884, 5.3652], [8.942, 0.0, 5.3652], [8.942, 1.7884, 3.5768], [7.1536, 0.0, 7.1536], [7.1536, 1.7884, 8.942], [8.942, 0.0, 8.942], [8.942, 1.7884, 7.1536], [7.1536, 3.5768, 0.0], [7.1536, 5.3652, 1.7884], [8.942, 3.5768, 1.7884], [8.942, 5.3652, 0.0], [7.1536, 3.5768, 3.5768], [7.1536, 5.3652, 5.3652], [8.942, 3.5768, 5.3652], [8.942, 5.3652, 3.5768], [7.1536, 3.5768, 7.1536], [7.1536, 5.3652, 8.942], [8.942, 3.5768, 8.942], [8.942, 5.3652, 7.1536], [7.1536, 7.1536, 0.0], [7.1536, 8.942, 1.7884], [8.942, 7.1536, 1.7884], [8.942, 8.942, 0.0], [7.1536, 7.1536, 3.5768], [7.1536, 8.942, 5.3652], [8.942, 7.1536, 5.3652], [8.942, 8.942, 3.5768], [7.1536, 7.1536, 7.1536], [7.1536, 8.942, 8.942], [8.942, 7.1536, 8.942], [8.942, 8.942, 7.1536]]}, "relaxed_by_dft_angstrom": {"symbols": ["Cu", "Cu", "Cu", "Cu", "Cu", "Cu", "Cu", "Cu", "Cu", "Cu", "Cu", "Cu", "Cu", "Cu", "Cu", "Cu", "Cu", "Cu", "Cu", "Cu", "Cu", "Cu", "Cu", "Cu", "Cu", "Cu", "Cu", "Cu", "Cu", "Cu", "Cu", "Cu", "Cu", "Cu", "Cu", "Cu", "Cu", "Cu", "Cu", "Cu", "Cu", "Cu", "Cu", "Cu", "Cu", "Cu", "Cu", "Cu", "Cu", "Cu", "Cu", "Cu", "Cu", "Cu", "Cu", "Cu", "Cu", "Cu", "Cu", "Cu", "Cu", "Cu", "Cu", "Cu", "Cu", "Cu", "Cu", "Cu", "Cu", "Cu", "Cu", "Cu", "Cu", "Cu", "Cu", "Cu", "Cu", "Cu", "Cu", "Cu", "Cu", "Cu", "Cu", "Cu", "Cu", "Cu", "Cu", "Cu", "Cu", "Cu", "Cu", "Cu", "Cu", "Cu", "Cu", "Cu", "Cu", "Cu", "Cu", "Cu", "Cu", "Cu", "Cu", "Cu", "Cu", "Cu", "Cu", "Cu"], "cell": [[10.7304, 0.0, 0.0], [0.0, 10.7304, 0.0], [0.0, 0.0, 10.7304]], "positions": [[-0.0, -0.0, -0.0], [-0.0, 1.7884, 1.7884], [1.7884, -0.0, 1.7884], [1.7884, 1.7884, -0.0], [-0.0, -0.0, 3.5768], [-0.0, 1.7884, 5.3652], [1.7884, -0.0, 5.3652], [1.7884, 1.7884, 3.5768], [-0.0, -0.0, 7.1536], [-0.0, 1.7884, 8.942], [1.7884, -0.0, 8.942], [1.7884, 1.7884, 7.1536], [-0.0, 3.5768, -0.0], [-0.0, 5.3652, 1.7884], [1.7884, 3.5768, 1.7884], [1.7884, 5.3652, -0.0], [-0.0, 3.5768, 3.5768], [-0.0, 5.3652, 5.3652], [1.7884, 3.5768, 5.3652], [1.7884, 5.3652, 3.5768], [-0.0, 3.5768, 7.1536], [-0.0, 5.3652, 8.942], [1.7884, 3.5768, 8.942], [1.7884, 5.3652, 7.1536], [-0.0, 7.1536, -0.0], [-0.0, 8.942, 1.7884], [1.7884, 7.1536, 1.7884], [1.7884, 8.942, -0.0], [-0.0, 7.1536, 3.5768], [-0.0, 8.942, 5.3652], [1.7884, 7.1536, 5.3652], [1.7884, 8.942, 3.5768], [-0.0, 7.1536, 7.1536], [-0.0, 8.942, 8.942], [1.7884, 7.1536, 8.942], [1.7884, 8.942, 7.1536], [3.5768, -0.0, -0.0], [3.5768, 1.7884, 1.7884], [5.3652, -0.0, 1.7884], [5.3652, 1.7884, -0.0], [3.5768, -0.0, 3.5768], [3.5768, 1.7884, 5.3652], [5.3652, -0.0, 5.3652], [5.3652, 1.7884, 3.5768], [3.5768, -0.0, 7.1536], [3.5768, 1.7884, 8.942], [5.3652, -0.0, 8.942], [5.3652, 1.7884, 7.1536], [3.5768, 3.5768, -0.0], [3.5768, 5.3652, 1.7884], [5.3652, 3.5768, 1.7884], [5.3652, 5.3652, -0.0], [3.5768, 3.5768, 3.5768], [3.5768, 5.3652, 5.3652], [5.3652, 3.5768, 5.3652], [5.3652, 5.3652, 3.5768], [3.5768, 3.5768, 7.1536], [3.5768, 5.3652, 8.942], [5.3652, 3.5768, 8.942], [5.3652, 5.3652, 7.1536], [3.5768, 7.1536, -0.0], [3.5768, 8.942, 1.7884], [5.3652, 7.1536, 1.7884], [5.3652, 8.942, -0.0], [3.5768, 7.1536, 3.5768], [3.5768, 8.942, 5.3652], [5.3652, 7.1536, 5.3652], [5.3652, 8.942, 3.5768], [3.5768, 7.1536, 7.1536], [3.5768, 8.942, 8.942], [5.3652, 7.1536, 8.942], [5.3652, 8.942, 7.1536], [7.1536, -0.0, -0.0], [7.1536, 1.7884, 1.7884], [8.942, -0.0, 1.7884], [8.942, 1.7884, -0.0], [7.1536, -0.0, 3.5768], [7.1536, 1.7884, 5.3652], [8.942, -0.0, 5.3652], [8.942, 1.7884, 3.5768], [7.1536, -0.0, 7.1536], [7.1536, 1.7884, 8.942], [8.942, -0.0, 8.942], [8.942, 1.7884, 7.1536], [7.1536, 3.5768, -0.0], [7.1536, 5.3652, 1.7884], [8.942, 3.5768, 1.7884], [8.942, 5.3652, -0.0], [7.1536, 3.5768, 3.5768], [7.1536, 5.3652, 5.3652], [8.942, 3.5768, 5.3652], [8.942, 5.3652, 3.5768], [7.1536, 3.5768, 7.1536], [7.1536, 5.3652, 8.942], [8.942, 3.5768, 8.942], [8.942, 5.3652, 7.1536], [7.1536, 7.1536, -0.0], [7.1536, 8.942, 1.7884], [8.942, 7.1536, 1.7884], [8.942, 8.942, -0.0], [7.1536, 7.1536, 3.5768], [7.1536, 8.942, 5.3652], [8.942, 7.1536, 5.3652], [8.942, 8.942, 3.5768], [7.1536, 7.1536, 7.1536], [7.1536, 8.942, 8.942], [8.942, 7.1536, 8.942], [8.942, 8.942, 7.1536]]}}, {"cell": "grain with one Mg", "site": "in place of one Cu, 12 neighbours at 2.58 Å and the next at 3.57", "energy_from_the_grain_eV": 0.0, "k_mesh": [6, 6, 6], "energy_eV": -711468.5081482737, "stress_GPa": [[-0.7344, -0.0, -0.0], [-0.0, -0.7344, -0.0], [-0.0, -0.0, -0.7344]], "total_site_moment_bohr_magnetons": 0.0, "start_made_by": "relaxation in the learned potential PET-OMat", "start_angstrom": {"symbols": ["Mg", "Cu", "Cu", "Cu", "Cu", "Cu", "Cu", "Cu", "Cu", "Cu", "Cu", "Cu", "Cu", "Cu", "Cu", "Cu", "Cu", "Cu", "Cu", "Cu", "Cu", "Cu", "Cu", "Cu", "Cu", "Cu", "Cu", "Cu", "Cu", "Cu", "Cu", "Cu", "Cu", "Cu", "Cu", "Cu", "Cu", "Cu", "Cu", "Cu", "Cu", "Cu", "Cu", "Cu", "Cu", "Cu", "Cu", "Cu", "Cu", "Cu", "Cu", "Cu", "Cu", "Cu", "Cu", "Cu", "Cu", "Cu", "Cu", "Cu", "Cu", "Cu", "Cu", "Cu", "Cu", "Cu", "Cu", "Cu", "Cu", "Cu", "Cu", "Cu", "Cu", "Cu", "Cu", "Cu", "Cu", "Cu", "Cu", "Cu", "Cu", "Cu", "Cu", "Cu", "Cu", "Cu", "Cu", "Cu", "Cu", "Cu", "Cu", "Cu", "Cu", "Cu", "Cu", "Cu", "Cu", "Cu", "Cu", "Cu", "Cu", "Cu", "Cu", "Cu", "Cu", "Cu", "Cu", "Cu"], "cell": [[10.7304, 0.0, 0.0], [0.0, 10.7304, 0.0], [0.0, 0.0, 10.7304]], "positions": [[0.001142, 0.002503, 0.005775], [0.001142, 1.826537, 1.829809], [1.825176, 0.002503, 1.829809], [1.825176, 1.826537, 0.005775], [0.001142, 0.002503, 3.572503], [0.001142, 1.789424, 5.370975], [1.788063, 0.002503, 5.370975], [1.795669, 1.79703, 3.591326], [0.001142, 0.002503, 7.169448], [0.001142, 1.826537, 8.912141], [1.825176, 0.002503, 8.912141], [1.795669, 1.79703, 7.150624], [0.001142, 3.569231, 0.005775], [0.001142, 5.367703, 1.792696], [1.795669, 3.588054, 1.800302], [1.788063, 5.367703, 0.005775], [0.001142, 3.593368, 3.59664], [0.001142, 5.367703, 5.370975], [1.793035, 3.582196, 5.370975], [1.793035, 5.367703, 3.585468], [0.001142, 3.593368, 7.14531], [0.001142, 5.367703, 8.949254], [1.795669, 3.588054, 8.941648], [1.793035, 5.367703, 7.156482], [0.001142, 7.166176, 0.005775], [0.001142, 8.908869, 1.829809], [1.795669, 7.147352, 1.800302], [1.825176, 8.908869, 0.005775], [0.001142, 7.142038, 3.59664], [0.001142, 8.945982, 5.370975], [1.793035, 7.15321, 5.370975], [1.795669, 8.938376, 3.591326], [0.001142, 7.142038, 7.14531], [0.001142, 8.908869, 8.912141], [1.795669, 7.147352, 8.941648], [1.795669, 8.938376, 7.150624], [3.567869, 0.002503, 0.005775], [3.586692, 1.79703, 1.800302], [5.366342, 0.002503, 1.792696], [5.366342, 1.789424, 0.005775], [3.592006, 0.002503, 3.59664], [3.580834, 1.794397, 5.370975], [5.366342, 0.002503, 5.370975], [5.366342, 1.794397, 3.585468], [3.592006, 0.002503, 7.14531], [3.586692, 1.79703, 8.941648], [5.366342, 0.002503, 8.949254], [5.366342, 1.794397, 7.156482], [3.592006, 3.593368, 0.005775], [3.580834, 5.367703, 1.797669], [5.366342, 3.582196, 1.797669], [5.366342, 5.367703, 0.005775], [3.58111, 3.582472, 3.585744], [3.58031, 5.367703, 5.370975], [5.366342, 3.581672, 5.370975], [5.366342, 5.367703, 3.584944], [3.58111, 3.582472, 7.156207], [3.580834, 5.367703, 8.944281], [5.366342, 3.582196, 8.944281], [5.366342, 5.367703, 7.157007], [3.592006, 7.142038, 0.005775], [3.586692, 8.938376, 1.800302], [5.366342, 7.15321, 1.797669], [5.366342, 8.945982, 0.005775], [3.58111, 7.152935, 3.585744], [3.580834, 8.941009, 5.370975], [5.366342, 7.153735, 5.370975], [5.366342, 8.941009, 3.585468], [3.58111, 7.152935, 7.156207], [3.586692, 8.938376, 8.941648], [5.366342, 7.15321, 8.944281], [5.366342, 8.941009, 7.156482], [7.164814, 0.002503, 0.005775], [7.145991, 1.79703, 1.800302], [8.907508, 0.002503, 1.829809], [8.907508, 1.826537, 0.005775], [7.140677, 0.002503, 3.59664], [7.151849, 1.794397, 5.370975], [8.94462, 0.002503, 5.370975], [8.937014, 1.79703, 3.591326], [7.140677, 0.002503, 7.14531], [7.145991, 1.79703, 8.941648], [8.907508, 0.002503, 8.912141], [8.937014, 1.79703, 7.150624], [7.140677, 3.593368, 0.005775], [7.151849, 5.367703, 1.797669], [8.937014, 3.588054, 1.800302], [8.94462, 5.367703, 0.005775], [7.151573, 3.582472, 3.585744], [7.152373, 5.367703, 5.370975], [8.939648, 3.582196, 5.370975], [8.939648, 5.367703, 3.585468], [7.151573, 3.582472, 7.156207], [7.151849, 5.367703, 8.944281], [8.937014, 3.588054, 8.941648], [8.939648, 5.367703, 7.156482], [7.140677, 7.142038, 0.005775], [7.145991, 8.938376, 1.800302], [8.937014, 7.147352, 1.800302], [8.907508, 8.908869, 0.005775], [7.151573, 7.152935, 3.585744], [7.151849, 8.941009, 5.370975], [8.939648, 7.15321, 5.370975], [8.937014, 8.938376, 3.591326], [7.151573, 7.152935, 7.156207], [7.145991, 8.938376, 8.941648], [8.937014, 7.147352, 8.941648], [8.937014, 8.938376, 7.150624]]}, "relaxed_by_dft_angstrom": {"symbols": ["Mg", "Cu", "Cu", "Cu", "Cu", "Cu", "Cu", "Cu", "Cu", "Cu", "Cu", "Cu", "Cu", "Cu", "Cu", "Cu", "Cu", "Cu", "Cu", "Cu", "Cu", "Cu", "Cu", "Cu", "Cu", "Cu", "Cu", "Cu", "Cu", "Cu", "Cu", "Cu", "Cu", "Cu", "Cu", "Cu", "Cu", "Cu", "Cu", "Cu", "Cu", "Cu", "Cu", "Cu", "Cu", "Cu", "Cu", "Cu", "Cu", "Cu", "Cu", "Cu", "Cu", "Cu", "Cu", "Cu", "Cu", "Cu", "Cu", "Cu", "Cu", "Cu", "Cu", "Cu", "Cu", "Cu", "Cu", "Cu", "Cu", "Cu", "Cu", "Cu", "Cu", "Cu", "Cu", "Cu", "Cu", "Cu", "Cu", "Cu", "Cu", "Cu", "Cu", "Cu", "Cu", "Cu", "Cu", "Cu", "Cu", "Cu", "Cu", "Cu", "Cu", "Cu", "Cu", "Cu", "Cu", "Cu", "Cu", "Cu", "Cu", "Cu", "Cu", "Cu", "Cu", "Cu", "Cu", "Cu"], "cell": [[10.7304, 0.0, 0.0], [0.0, 10.7304, 0.0], [0.0, 0.0, 10.7304]], "positions": [[0.001142, 0.002503, 0.005775], [0.001142, 1.826537, 1.829809], [1.825176, 0.002503, 1.829809], [1.825176, 1.826537, 0.005775], [0.001142, 0.002503, 3.572503], [0.001142, 1.789424, 5.370975], [1.788063, 0.002503, 5.370975], [1.795669, 1.79703, 3.591326], [0.001142, 0.002503, 7.169448], [0.001142, 1.826537, 8.912141], [1.825176, 0.002503, 8.912141], [1.795669, 1.79703, 7.150624], [0.001142, 3.569231, 0.005775], [0.001142, 5.367703, 1.792696], [1.795669, 3.588054, 1.800302], [1.788063, 5.367703, 0.005775], [0.001142, 3.593368, 3.59664], [0.001142, 5.367703, 5.370975], [1.793036, 3.582196, 5.370975], [1.793036, 5.367703, 3.585468], [0.001142, 3.593368, 7.14531], [0.001142, 5.367703, 8.949254], [1.795669, 3.588054, 8.941648], [1.793036, 5.367703, 7.156482], [0.001142, 7.166176, 0.005775], [0.001142, 8.908869, 1.829809], [1.795669, 7.147352, 1.800302], [1.825176, 8.908869, 0.005775], [0.001142, 7.142038, 3.59664], [0.001142, 8.945982, 5.370975], [1.793036, 7.15321, 5.370975], [1.795669, 8.938376, 3.591326], [0.001142, 7.142038, 7.14531], [0.001142, 8.908869, 8.912141], [1.795669, 7.147352, 8.941648], [1.795669, 8.938376, 7.150624], [3.567869, 0.002503, 0.005775], [3.586693, 1.79703, 1.800302], [5.366342, 0.002503, 1.792696], [5.366342, 1.789424, 0.005775], [3.592007, 0.002503, 3.59664], [3.580835, 1.794397, 5.370975], [5.366342, 0.002503, 5.370975], [5.366342, 1.794397, 3.585468], [3.592007, 0.002503, 7.14531], [3.586693, 1.79703, 8.941648], [5.366342, 0.002503, 8.949254], [5.366342, 1.794397, 7.156482], [3.592007, 3.593368, 0.005775], [3.580835, 5.367703, 1.797669], [5.366342, 3.582196, 1.797669], [5.366342, 5.367703, 0.005775], [3.58111, 3.582472, 3.585744], [3.58031, 5.367703, 5.370975], [5.366342, 3.581672, 5.370975], [5.366342, 5.367703, 3.584944], [3.58111, 3.582472, 7.156207], [3.580835, 5.367703, 8.944281], [5.366342, 3.582196, 8.944281], [5.366342, 5.367703, 7.157007], [3.592007, 7.142038, 0.005775], [3.586693, 8.938376, 1.800302], [5.366342, 7.15321, 1.797669], [5.366342, 8.945982, 0.005775], [3.58111, 7.152935, 3.585744], [3.580835, 8.941009, 5.370975], [5.366342, 7.153735, 5.370975], [5.366342, 8.941009, 3.585468], [3.58111, 7.152935, 7.156207], [3.586693, 8.938376, 8.941648], [5.366342, 7.15321, 8.944281], [5.366342, 8.941009, 7.156482], [7.164814, 0.002503, 0.005775], [7.145991, 1.79703, 1.800302], [8.907508, 0.002503, 1.829809], [8.907508, 1.826537, 0.005775], [7.140677, 0.002503, 3.59664], [7.151849, 1.794397, 5.370975], [8.944621, 0.002503, 5.370975], [8.937015, 1.79703, 3.591326], [7.140677, 0.002503, 7.14531], [7.145991, 1.79703, 8.941648], [8.907508, 0.002503, 8.912141], [8.937015, 1.79703, 7.150624], [7.140677, 3.593368, 0.005775], [7.151849, 5.367703, 1.797669], [8.937015, 3.588054, 1.800302], [8.944621, 5.367703, 0.005775], [7.151573, 3.582472, 3.585744], [7.152373, 5.367703, 5.370975], [8.939648, 3.582196, 5.370975], [8.939648, 5.367703, 3.585468], [7.151573, 3.582472, 7.156207], [7.151849, 5.367703, 8.944281], [8.937015, 3.588054, 8.941648], [8.939648, 5.367703, 7.156482], [7.140677, 7.142038, 0.005775], [7.145991, 8.938376, 1.800302], [8.937015, 7.147352, 1.800302], [8.907508, 8.908869, 0.005775], [7.151573, 7.152935, 3.585744], [7.151849, 8.941009, 5.370975], [8.939648, 7.15321, 5.370975], [8.937015, 8.938376, 3.591326], [7.151573, 7.152935, 7.156207], [7.145991, 8.938376, 8.941648], [8.937015, 7.147352, 8.941648], [8.937015, 8.938376, 7.150624]]}}, {"cell": "close-packed stack, pure, with no fault", "dft_version": "0.2.0", "k_mesh": [17, 17, 6], "energy_eV": -159149.63501118048, "stress_GPa": [[0.0188, -0.0, 0.0], [-0.0, 0.0188, -0.0], [0.0, -0.0, -0.026]], "total_site_moment_bohr_magnetons": 0.0, "start_made_by": "the ideal lattice", "start_angstrom": {"symbols": ["Cu", "Cu", "Cu", "Cu", "Cu", "Cu", "Cu", "Cu", "Cu", "Cu", "Cu", "Cu", "Cu", "Cu", "Cu", "Cu", "Cu", "Cu", "Cu", "Cu", "Cu", "Cu", "Cu", "Cu"], "cell": [[5.058642, -0.0, 0.0], [2.529321, 4.380912, 0.0], [0.0, -0.0, 12.391091]], "positions": [[0.0, 0.0, 0.0], [1.26466, 2.190456, 0.0], [2.529321, -0.0, 0.0], [3.793981, 2.190456, 0.0], [1.26466, 0.730152, 2.065182], [2.529321, 2.920608, 2.065182], [3.793981, 0.730152, 2.065182], [5.058642, 2.920608, 2.065182], [2.529321, 1.460304, 4.130364], [3.793981, 3.65076, 4.130364], [5.058642, 1.460304, 4.130364], [6.323302, 3.65076, 4.130364], [3.793981, 2.190456, 6.195546], [2.529321, -0.0, 6.195546], [1.26466, 2.190456, 6.195546], [0.0, -0.0, 6.195546], [5.058642, 2.920608, 8.260728], [3.793981, 0.730152, 8.260728], [2.529321, 2.920608, 8.260728], [1.26466, 0.730152, 8.260728], [6.323302, 3.65076, 10.32591], [5.058642, 1.460304, 10.32591], [3.793981, 3.65076, 10.32591], [2.529321, 1.460304, 10.32591]]}, "relaxed_by_dft_angstrom": {"symbols": ["Cu", "Cu", "Cu", "Cu", "Cu", "Cu", "Cu", "Cu", "Cu", "Cu", "Cu", "Cu", "Cu", "Cu", "Cu", "Cu", "Cu", "Cu", "Cu", "Cu", "Cu", "Cu", "Cu", "Cu"], "cell": [[5.058642, 0.0, 0.0], [2.529321, 4.380912, 0.0], [0.0, 0.0, 12.391091]], "positions": [[-0.0, -0.0, 0.0], [1.26466, 2.190456, 0.0], [2.529321, -0.0, 0.0], [3.793981, 2.190456, 0.0], [1.26466, 0.730152, 2.065182], [2.529321, 2.920608, 2.065182], [3.793981, 0.730152, 2.065182], [5.058642, 2.920608, 2.065182], [2.529321, 1.460304, 4.130364], [3.793981, 3.65076, 4.130364], [5.058642, 1.460304, 4.130364], [6.323302, 3.65076, 4.130364], [3.793981, 2.190456, 6.195546], [2.529321, -0.0, 6.195546], [1.26466, 2.190456, 6.195546], [-0.0, -0.0, 6.195546], [5.058642, 2.920608, 8.260728], [3.793981, 0.730152, 8.260728], [2.529321, 2.920608, 8.260728], [1.26466, 0.730152, 8.260728], [6.323302, 3.65076, 10.32591], [5.058642, 1.460304, 10.32591], [3.793981, 3.65076, 10.32591], [2.529321, 1.460304, 10.32591]]}}, {"cell": "close-packed stack, pure, with a fault", "dft_version": "0.2.0", "k_mesh": [17, 17, 6], "energy_eV": -159149.56436518327, "stress_GPa": [[0.0863, -0.001, 0.0045], [-0.001, 0.0851, -0.0026], [0.0045, -0.0026, -0.3107]], "total_site_moment_bohr_magnetons": 0.0, "start_made_by": "the ideal lattice", "start_angstrom": {"symbols": ["Cu", "Cu", "Cu", "Cu", "Cu", "Cu", "Cu", "Cu", "Cu", "Cu", "Cu", "Cu", "Cu", "Cu", "Cu", "Cu", "Cu", "Cu", "Cu", "Cu", "Cu", "Cu", "Cu", "Cu"], "cell": [[5.058642, -0.0, 0.0], [2.529321, 4.380912, 0.0], [-1.26466, 0.730152, 12.391091]], "positions": [[0.0, 0.0, 0.0], [1.26466, 2.190456, 0.0], [2.529321, -0.0, 0.0], [3.793981, 2.190456, 0.0], [1.26466, 0.730152, 2.065182], [2.529321, 2.920608, 2.065182], [3.793981, 0.730152, 2.065182], [5.058642, 2.920608, 2.065182], [2.529321, 1.460304, 4.130364], [3.793981, 3.65076, 4.130364], [5.058642, 1.460304, 4.130364], [6.323302, 3.65076, 4.130364], [3.793981, 2.190456, 6.195546], [5.058642, 4.380912, 6.195546], [1.26466, 2.190456, 6.195546], [2.529321, 4.380912, 6.195546], [5.058642, 2.920608, 8.260728], [3.793981, 0.730152, 8.260728], [2.529321, 2.920608, 8.260728], [1.26466, 0.730152, 8.260728], [1.26466, 3.65076, 10.32591], [0.0, 1.460304, 10.32591], [3.793981, 3.65076, 10.32591], [2.529321, 1.460304, 10.32591]]}, "relaxed_by_dft_angstrom": {"symbols": ["Cu", "Cu", "Cu", "Cu", "Cu", "Cu", "Cu", "Cu", "Cu", "Cu", "Cu", "Cu", "Cu", "Cu", "Cu", "Cu", "Cu", "Cu", "Cu", "Cu", "Cu", "Cu", "Cu", "Cu"], "cell": [[5.058642, 0.0, 0.0], [2.529321, 4.380912, 0.0], [-1.26466, 0.730152, 12.391091]], "positions": [[2.9e-05, -1.7e-05, 0.003569], [1.264689, 2.190439, 0.003569], [2.52935, -1.7e-05, 0.003569], [3.79401, 2.190439, 0.003569], [1.264682, 0.730139, 2.069665], [2.529342, 2.920595, 2.069665], [3.794003, 0.730139, 2.069665], [5.058663, 2.920595, 2.069665], [2.52933, 1.460299, 4.131481], [3.793991, 3.650755, 4.131481], [5.058651, 1.460299, 4.131481], [6.323312, 3.650755, 4.131481], [3.793972, 2.190461, 6.194429], [5.058632, 4.380917, 6.194429], [1.264651, 2.190461, 6.194429], [2.529311, 4.380917, 6.194429], [5.05862, 2.920621, 8.256245], [3.79396, 0.730165, 8.256245], [2.529299, 2.920621, 8.256245], [1.264639, 0.730165, 8.256245], [1.264631, 3.650777, 10.322341], [-2.9e-05, 1.460321, 10.322341], [3.793952, 3.650777, 10.322341], [2.529292, 1.460321, 10.322341]]}}, {"cell": "close-packed stack, one Mg, with no fault", "k_mesh": [17, 17, 6], "energy_eV": -154444.7293630279, "stress_GPa": [[-0.0472, 0.0, -0.0], [0.0, -0.0472, -0.0], [-0.0, -0.0, 0.0707]], "total_site_moment_bohr_magnetons": 0.0, "start_made_by": "the ideal lattice", "start_angstrom": {"symbols": ["Mg", "Cu", "Cu", "Cu", "Cu", "Cu", "Cu", "Cu", "Cu", "Cu", "Cu", "Cu", "Cu", "Cu", "Cu", "Cu", "Cu", "Cu", "Cu", "Cu", "Cu", "Cu", "Cu", "Cu"], "cell": [[5.091169, -0.0, -0.0], [2.545584, 4.409082, -0.0], [0.0, 0.0, 12.470766]], "positions": [[0.0, 0.0, 0.0], [1.272792, 2.204541, -0.0], [2.545584, -0.0, -0.0], [3.818377, 2.204541, -0.0], [1.272792, 0.734847, 2.078461], [2.545584, 2.939388, 2.078461], [3.818377, 0.734847, 2.078461], [5.091169, 2.939388, 2.078461], [2.545584, 1.469694, 4.156922], [3.818377, 3.674235, 4.156922], [5.091169, 1.469694, 4.156922], [6.363961, 3.674235, 4.156922], [3.818377, 2.204541, 6.235383], [2.545584, 0.0, 6.235383], [1.272792, 2.204541, 6.235383], [-0.0, 0.0, 6.235383], [5.091169, 2.939388, 8.313844], [3.818377, 0.734847, 8.313844], [2.545584, 2.939388, 8.313844], [1.272792, 0.734847, 8.313844], [6.363961, 3.674235, 10.392305], [5.091169, 1.469694, 10.392305], [3.818377, 3.674235, 10.392305], [2.545584, 1.469694, 10.392305]]}, "relaxed_by_dft_angstrom": {"symbols": ["Mg", "Cu", "Cu", "Cu", "Cu", "Cu", "Cu", "Cu", "Cu", "Cu", "Cu", "Cu", "Cu", "Cu", "Cu", "Cu", "Cu", "Cu", "Cu", "Cu", "Cu", "Cu", "Cu", "Cu"], "cell": [[5.091169, 0.0, 0.0], [2.545584, 4.409082, 0.0], [0.0, 0.0, 12.470766]], "positions": [[0.0, 0.0, -0.0], [1.272792, 2.204541, -0.0], [2.545585, 0.0, -0.0], [3.818377, 2.204541, -0.0], [1.289521, 0.744505, 2.13535], [2.545584, 2.920071, 2.13535], [3.801648, 0.744505, 2.13535], [5.091169, 2.939388, 2.068015], [2.545584, 1.469694, 4.201081], [3.822075, 3.6721, 4.171406], [5.091169, 1.473965, 4.171406], [6.360262, 3.6721, 4.171406], [3.818377, 2.204541, 6.235383], [2.545585, 0.0, 6.235383], [1.272792, 2.204541, 6.235383], [0.0, 0.0, 6.235383], [5.091169, 2.939388, 8.269685], [3.814678, 0.736982, 8.29936], [2.545584, 2.935117, 8.29936], [1.276491, 0.736982, 8.29936], [6.347232, 3.664577, 10.335416], [5.091169, 1.489011, 10.335416], [3.835105, 3.664577, 10.335416], [2.545584, 1.469694, 10.402751]]}}, {"cell": "close-packed stack, one Mg in layer 1 from a fault", "k_mesh": [17, 17, 6], "energy_eV": -154444.69480994614, "stress_GPa": [[-0.0051, 0.0003, 0.0207], [0.0003, -0.0047, -0.0119], [0.0207, -0.0119, -0.0598]], "total_site_moment_bohr_magnetons": 0.0, "start_made_by": "the ideal lattice", "start_angstrom": {"symbols": ["Mg", "Cu", "Cu", "Cu", "Cu", "Cu", "Cu", "Cu", "Cu", "Cu", "Cu", "Cu", "Cu", "Cu", "Cu", "Cu", "Cu", "Cu", "Cu", "Cu", "Cu", "Cu", "Cu", "Cu"], "cell": [[5.091169, -0.0, -0.0], [2.545584, 4.409082, -0.0], [-1.272792, 0.734847, 12.470766]], "positions": [[0.0, 0.0, 0.0], [1.272792, 2.204541, -0.0], [2.545584, -0.0, -0.0], [3.818377, 2.204541, -0.0], [1.272792, 0.734847, 2.078461], [2.545584, 2.939388, 2.078461], [3.818377, 0.734847, 2.078461], [5.091169, 2.939388, 2.078461], [2.545584, 1.469694, 4.156922], [3.818377, 3.674235, 4.156922], [5.091169, 1.469694, 4.156922], [6.363961, 3.674235, 4.156922], [3.818377, 2.204541, 6.235383], [5.091169, 4.409082, 6.235383], [1.272792, 2.204541, 6.235383], [2.545584, 4.409082, 6.235383], [5.091169, 2.939388, 8.313844], [3.818377, 0.734847, 8.313844], [2.545584, 2.939388, 8.313844], [1.272792, 0.734847, 8.313844], [1.272792, 3.674235, 10.392305], [0.0, 1.469694, 10.392305], [3.818377, 3.674235, 10.392305], [2.545584, 1.469694, 10.392305]]}, "relaxed_by_dft_angstrom": {"symbols": ["Mg", "Cu", "Cu", "Cu", "Cu", "Cu", "Cu", "Cu", "Cu", "Cu", "Cu", "Cu", "Cu", "Cu", "Cu", "Cu", "Cu", "Cu", "Cu", "Cu", "Cu", "Cu", "Cu", "Cu"], "cell": [[5.091169, 0.0, 0.0], [2.545584, 4.409082, 0.0], [-1.272792, 0.734847, 12.470766]], "positions": [[-0.000231, 0.000133, -0.002122], [1.282743, 2.198795, 0.00449], [2.545546, 0.011808, 0.004048], [3.808131, 2.19867, 0.004048], [1.288957, 0.743904, 2.138202], [2.545823, 2.920861, 2.138202], [3.802595, 0.743959, 2.139642], [5.091205, 2.939367, 2.065479], [2.54477, 1.470164, 4.204713], [3.823045, 3.671539, 4.170542], [5.091931, 1.4754, 4.171187], [6.3594, 3.670722, 4.171187], [3.821214, 2.205661, 6.235806], [5.091618, 4.406065, 6.235806], [1.270046, 2.206127, 6.241215], [2.545184, 4.409313, 6.227091], [5.084945, 2.942981, 8.290939], [3.818548, 0.734748, 8.290577], [2.551389, 2.943228, 8.2869], [1.272369, 0.7279, 8.2869], [1.273146, 3.655198, 10.333906], [0.016664, 1.478906, 10.333906], [3.818159, 3.674361, 10.401597], [2.529166, 1.479173, 10.333399]]}}, {"cell": "close-packed stack, one Mg in layer 2 from a fault", "k_mesh": [17, 17, 6], "energy_eV": -154444.66809680345, "stress_GPa": [[0.0066, 0.004, 0.0224], [0.004, 0.0112, -0.013], [0.0224, -0.013, -0.1168]], "total_site_moment_bohr_magnetons": 0.0, "start_made_by": "the ideal lattice", "start_angstrom": {"symbols": ["Cu", "Cu", "Cu", "Cu", "Mg", "Cu", "Cu", "Cu", "Cu", "Cu", "Cu", "Cu", "Cu", "Cu", "Cu", "Cu", "Cu", "Cu", "Cu", "Cu", "Cu", "Cu", "Cu", "Cu"], "cell": [[5.091169, -0.0, -0.0], [2.545584, 4.409082, -0.0], [-1.272792, 0.734847, 12.470766]], "positions": [[0.0, 0.0, 0.0], [1.272792, 2.204541, -0.0], [2.545584, -0.0, -0.0], [3.818377, 2.204541, -0.0], [1.272792, 0.734847, 2.078461], [2.545584, 2.939388, 2.078461], [3.818377, 0.734847, 2.078461], [5.091169, 2.939388, 2.078461], [2.545584, 1.469694, 4.156922], [3.818377, 3.674235, 4.156922], [5.091169, 1.469694, 4.156922], [6.363961, 3.674235, 4.156922], [3.818377, 2.204541, 6.235383], [5.091169, 4.409082, 6.235383], [1.272792, 2.204541, 6.235383], [2.545584, 4.409082, 6.235383], [5.091169, 2.939388, 8.313844], [3.818377, 0.734847, 8.313844], [2.545584, 2.939388, 8.313844], [1.272792, 0.734847, 8.313844], [1.272792, 3.674235, 10.392305], [0.0, 1.469694, 10.392305], [3.818377, 3.674235, 10.392305], [2.545584, 1.469694, 10.392305]]}, "relaxed_by_dft_angstrom": {"symbols": ["Cu", "Cu", "Cu", "Cu", "Mg", "Cu", "Cu", "Cu", "Cu", "Cu", "Cu", "Cu", "Cu", "Cu", "Cu", "Cu", "Cu", "Cu", "Cu", "Cu", "Cu", "Cu", "Cu", "Cu"], "cell": [[5.091169, 0.0, 0.0], [2.545584, 4.409082, 0.0], [-1.272792, 0.734847, 12.470766]], "positions": [[-0.01802, -0.00989, -0.050931], [1.272347, 2.225092, -0.050931], [2.563346, -0.010255, -0.052469], [3.818474, 2.204485, 0.008794], [1.273092, 0.734674, 2.077659], [2.546207, 2.939028, 2.083164], [3.818498, 0.735408, 2.082849], [5.090744, 2.939003, 2.082849], [2.562357, 1.479217, 4.213881], [3.818515, 3.654948, 4.213881], [5.074224, 1.479477, 4.213668], [6.363727, 3.67437, 4.147798], [3.818628, 2.204396, 6.281035], [5.094884, 4.406937, 6.249693], [1.272559, 2.208914, 6.24719], [2.541681, 4.407097, 6.24719], [5.094279, 2.940168, 8.313295], [3.819256, 0.731764, 8.313295], [2.54248, 2.94118, 8.308693], [1.271881, 0.735373, 8.305581], [1.278407, 3.670993, 10.369834], [6.2e-05, 1.469658, 10.372253], [3.813123, 3.671174, 10.364695], [2.545609, 1.475774, 10.364695]]}}, {"cell": "close-packed stack, one Mg in layer 3 from a fault", "k_mesh": [17, 17, 6], "energy_eV": -154444.6593634012, "stress_GPa": [[0.0254, 0.0045, 0.0222], [0.0045, 0.0307, -0.0128], [0.0222, -0.0128, -0.172]], "total_site_moment_bohr_magnetons": 0.0, "start_made_by": "the ideal lattice", "start_angstrom": {"symbols": ["Cu", "Cu", "Cu", "Cu", "Cu", "Cu", "Cu", "Cu", "Mg", "Cu", "Cu", "Cu", "Cu", "Cu", "Cu", "Cu", "Cu", "Cu", "Cu", "Cu", "Cu", "Cu", "Cu", "Cu"], "cell": [[5.091169, -0.0, -0.0], [2.545584, 4.409082, -0.0], [-1.272792, 0.734847, 12.470766]], "positions": [[0.0, 0.0, 0.0], [1.272792, 2.204541, -0.0], [2.545584, -0.0, -0.0], [3.818377, 2.204541, -0.0], [1.272792, 0.734847, 2.078461], [2.545584, 2.939388, 2.078461], [3.818377, 0.734847, 2.078461], [5.091169, 2.939388, 2.078461], [2.545584, 1.469694, 4.156922], [3.818377, 3.674235, 4.156922], [5.091169, 1.469694, 4.156922], [6.363961, 3.674235, 4.156922], [3.818377, 2.204541, 6.235383], [5.091169, 4.409082, 6.235383], [1.272792, 2.204541, 6.235383], [2.545584, 4.409082, 6.235383], [5.091169, 2.939388, 8.313844], [3.818377, 0.734847, 8.313844], [2.545584, 2.939388, 8.313844], [1.272792, 0.734847, 8.313844], [1.272792, 3.674235, 10.392305], [0.0, 1.469694, 10.392305], [3.818377, 3.674235, 10.392305], [2.545584, 1.469694, 10.392305]]}, "relaxed_by_dft_angstrom": {"symbols": ["Cu", "Cu", "Cu", "Cu", "Cu", "Cu", "Cu", "Cu", "Mg", "Cu", "Cu", "Cu", "Cu", "Cu", "Cu", "Cu", "Cu", "Cu", "Cu", "Cu", "Cu", "Cu", "Cu", "Cu"], "cell": [[5.091169, 0.0, 0.0], [2.545584, 4.409082, 0.0], [-1.272792, 0.734847, 12.470766]], "positions": [[-0.000625, 0.000361, -0.04304], [1.270118, 2.206085, -0.01088], [2.546167, -0.003093, -0.009566], [3.821347, 2.205583, -0.009566], [1.255766, 0.725076, 2.026433], [2.545532, 2.959019, 2.026433], [3.835654, 0.724872, 2.02659], [5.091441, 2.939231, 2.091926], [2.545403, 1.469799, 4.158494], [3.818301, 3.674279, 4.157135], [5.091029, 1.469831, 4.157551], [6.363772, 3.674288, 4.157551], [3.835366, 2.214524, 6.290922], [5.091018, 4.389377, 6.290922], [1.255266, 2.21466, 6.291232], [2.545297, 4.409248, 6.224047], [5.090492, 2.939779, 8.356858], [3.822068, 0.732716, 8.323746], [2.545855, 2.944122, 8.322781], [1.268828, 0.732246, 8.322781], [1.276105, 3.672527, 10.389218], [0.003136, 1.467679, 10.389218], [3.81586, 3.675688, 10.394348], [2.543169, 1.471089, 10.382525]]}}], "run_times": ["r²SCAN equation of state in the DFT code (1 atoms): 16 s on 16 vCPUs (Intel Xeon).", "vibrations with the learned potential PET-OMat (108 atoms): 66 s on 16 vCPUs (Intel Xeon).", "search for sites, and vibrations, with the learned potential PET-OMat (108 atoms): 79 s on 16 vCPUs (Intel Xeon).", "r²SCAN relaxation, 4 runs (24 to 108 atoms): 39 to 140 s each on 16 vCPUs (AMD EPYC).", "r²SCAN relaxation, 4 runs (24 atoms): 69 to 464 s each on 60 vCPUs (AMD EPYC).", "search for states of lower symmetry with the learned potential PET-OMat (24 atoms): 17 s on 16 vCPUs (AMD EPYC)."]}